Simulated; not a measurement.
{"material": "amorphous SiO₂/largely crystalline HfO₂ with an oxide layer of 75% W and 25% Rb", "family": "dipole layers between amorphous silica and largely crystalline hafnia", "design": {"dopant": "W", "codopant": "Rb", "share": 25}, "added_cations_1e14_per_cm2": {"Rb": 1.81, "W": 5.44}, "method": "Learned potentials made this structure. NEP89 quenched the two films, and PET-MAD relaxed them, and then, with every mass set to 25 u, melted the middle of the stack at 5000 K, held it at 3200 K for 4.5 ps, cooled it to 1400 K in 9 ps and then to 100 K, and relaxed it. r²SCAN at 500 eV (PAW, Γ point, dipole correction) then relaxed it for up to 12 steps, towards 0.12 eV/Å. Atoms tagged 0 stayed where the potentials put them, and those tagged 2 moved as one body. The undoped stacks' and crystalline oxides' values were calculated beforehand in the DFT code, with the same PAW files. A threshold shift is the vacuum step of a blank, which is the same stack with a layer of HfO₂, less this stack's.", "check_against_measurements": "This method missed its check: for six elements, differences between mean shifts were 0.32 V off, where 0.25 was allowed and predicting no change gives 0.44. That supports a large change's direction, and not its size. The other quantities are unchecked. No measured shift was compared for Rb. No measured shift was compared for W.", "limits": "There is no silicon channel, gate metal or fixed charge, and the layer was put at the interface by hand. The potentials have no explicit long-range electrostatics. PET-MAD's energies favour large dipoles more than r²SCAN's do, so it probably exaggerates differences between layers. The slab's free faces can set its gap. The melt's height is fixed by an assumed volume for each oxide, which the added thickness mostly repeats.", "note": "This is one small glass. Its step scatters from glass to glass by 0.6 to 1.2 V, depending on the layer, so only the mean of many is a prediction. A state's shares are as the DFT code divides it among the atoms, and another division would give other shares.", "zero_of_the_shifts": "The blank only adds HfO₂ to HfO₂, which should shift nothing, yet its vacuum step lies 0.26 ± 0.05 V from that of the stack with no layer, for an unknown cause. So the zero of these shifts is unsure by about that much, and those from the blank were mostly more negative than the measured ones.", "threshold_shift_of_all_cells_V": {"mean": -0.943, "standard_error": 0.091, "cells": 125, "mean_from_the_stack_with_no_layer": -0.665}, "r2SCAN": {"vacuum_step_hafnia_less_silica_eV": -0.11, "slab_gap_eV": 2.724, "highest_filled_state_shares": {"Si": 0.0, "O": 0.95, "Hf": 0.05, "W": 0.0, "Rb": 0.0}, "lowest_empty_state_shares": {"Si": 0.0, "O": 0.37, "Hf": 0.06, "W": 0.57, "Rb": 0.0}, "threshold_shift_V": -1.506, "largest_force_left_eV_per_angstrom": 0.082, "dopants": {"Rb": {"effective_coordination_number": 6.18, "oxygen_bond_angstrom": 2.948, "share_of_its_oxygens_on_Si": 0.23, "share_of_its_oxygens_on_Hf": 0.31}, "W": {"effective_coordination_number": 4.3, "oxygen_bond_angstrom": 1.822, "share_of_its_oxygens_on_Si": 0.0, "share_of_its_oxygens_on_Hf": 0.69}}, "Si_O_Si_bridges": 48, "oxygens_on_one_Si": 0, "O_O_bonds": 0}, "structure_from_the_learned_potentials": {"cell_angstrom": [10.5, 10.5, 30.0], "elements": "Si O Si O O O O O O Si O O O O Si Si O Si O Si O O O O Si O Si Si O O Si O O Si Si Si O O O Si O Si O O O Si Si Si Si O O O O O O O O O O O Si Si O O Si O O Si O O O O Hf O O O O O O O O O O O Hf Hf Hf O Hf O O O O O Hf Hf O O Hf O Hf O O O Hf O O O O Hf Hf O O Hf O O O O Hf Hf O O Hf Hf O O Hf O O Hf O O O Hf Hf O O O Hf O Hf O Hf O O O W W O O W W O O O O Rb W O O O W Rb O O O O O O O O", "tags": "111010101100101011100001100001100000100110101101111001101110001000011100111121222112111212221112212122221211222122212111211211122111122112212222111111111111111111111111111", "positions_angstrom": [[5.227, 9.512, 11.219], [10.166, 1.099, 10.04], [2.518, 8.888, 11.257], [9.895, 1.526, 5.982], [6.04, 2.756, 12.1], [2.95, 8.216, 5.26], [3.979, 8.802, 12.033], [3.954, 6.67, 8.684], [8.605, 2.289, 11.962], [9.73, 1.175, 11.628], [7.539, 0.433, 5.213], [5.524, 9.154, 5.185], [1.532, 7.62, 11.531], [8.316, 4.594, 7.625], [7.996, 9.286, 11.303], [4.426, 3.384, 8.508], [3.436, 1.989, 12.345], [7.23, 4.523, 8.796], [1.927, 2.175, 10.308], [0.412, 2.685, 6.525], [1.203, 8.597, 7.171], [1.874, 0.763, 8.149], [1.94, 2.366, 6.108], [7.465, 5.916, 9.627], [8.329, 6.119, 10.996], [10.326, 4.081, 5.96], [7.068, 9.426, 5.655], [8.041, 10.284, 8.254], [0.317, 2.795, 8.154], [5.39, 8.614, 9.87], [1.988, 1.466, 11.771], [9.375, 7.399, 7.205], [2.1, 6.208, 6.754], [9.219, 7.242, 5.588], [4.06, 9.236, 5.914], [2.875, 1.327, 6.959], [0.537, 1.643, 12.493], [3.12, 4.274, 8.179], [8.546, 5.795, 5.263], [7.472, 3.341, 11.517], [6.577, 9.488, 12.091], [1.636, 7.568, 5.981], [8.181, 7.677, 11.435], [5.764, 4.244, 8.154], [7.472, 3.341, 9.893], [4.745, 2.101, 11.343], [8.265, 1.59, 6.09], [4.145, 8.253, 8.897], [0.635, 6.866, 10.365], [4.504, 3.04, 10.075], [7.769, 9.92, 9.805], [0.289, 7.352, 5.055], [3.415, 0.221, 5.915], [9.941, 5.919, 10.909], [2.841, 8.848, 9.665], [9.588, 9.929, 7.919], [7.752, 4.907, 11.979], [4.955, 0.567, 10.851], [9.159, 10.184, 11.981], [7.849, 1.303, 7.669], [10.303, 8.498, 7.968], [2.657, 5.803, 8.229], [1.53, 5.983, 9.368], [7.112, 9.356, 7.287], [8.732, 4.411, 6.081], [4.313, 8.902, 7.465], [8.168, 8.371, 5.053], [0.916, 1.671, 9.144], [1.972, 10.338, 11.633], [10.455, 8.082, 9.519], [4.19, 2.051, 7.605], [7.878, 3.098, 5.589], [2.541, 7.332, 20.777], [2.446, 0.773, 19.53], [6.222, 3.177, 15.952], [9.55, 8.761, 19.355], [0.745, 4.317, 24.946], [0.695, 4.757, 17.443], [4.247, 4.318, 24.946], [0.746, 9.566, 24.946], [9.498, 1.908, 22.936], [4.294, 0.776, 21.295], [10.017, 4.269, 14.986], [7.747, 9.565, 24.945], [4.131, 10.143, 19.525], [2.454, 5.783, 17.2], [5.909, 7.198, 20.807], [4.248, 9.566, 24.946], [0.761, 4.658, 19.66], [5.998, 9.883, 23.126], [5.995, 1.91, 22.937], [9.498, 9.883, 23.125], [5.997, 0.554, 19.407], [7.603, 8.472, 20.943], [9.531, 2.09, 20.788], [2.496, 8.416, 24.517], [4.244, 7.126, 24.884], [4.332, 8.546, 20.732], [9.498, 3.166, 24.518], [5.932, 9.206, 15.64], [4.247, 5.751, 23.416], [7.749, 4.316, 24.946], [7.749, 7.124, 24.886], [4.248, 1.876, 24.893], [7.773, 9.942, 19.557], [2.497, 4.635, 23.128], [4.219, 6.131, 21.321], [2.294, 3.54, 19.224], [9.498, 4.63, 23.124], [5.997, 3.166, 24.519], [9.498, 8.415, 24.517], [7.838, 0.774, 21.221], [0.747, 7.124, 24.89], [4.248, 0.504, 23.42], [2.491, 7.162, 22.932], [0.797, 10.145, 17.473], [0.748, 1.875, 24.892], [9.662, 10.075, 15.238], [9.504, 7.41, 20.858], [9.486, 3.918, 16.928], [2.499, 1.913, 22.938], [4.422, 3.261, 20.85], [0.736, 9.969, 19.736], [2.497, 3.168, 24.521], [0.817, 8.492, 21.131], [3.77, 7.482, 16.766], [2.637, 2.365, 20.782], [5.998, 4.633, 23.128], [5.998, 7.159, 22.934], [5.966, 2.101, 20.809], [9.522, 0.747, 19.2], [0.558, 0.71, 21.311], [0.685, 3.254, 21.14], [7.748, 0.501, 23.419], [0.747, 5.753, 23.416], [2.396, 9.557, 15.278], [6.498, 3.218, 18.934], [7.747, 1.874, 24.888], [0.749, 0.503, 23.419], [0.762, 5.997, 21.276], [7.749, 5.75, 23.417], [9.5, 7.158, 22.934], [5.997, 8.416, 24.516], [2.498, 9.887, 23.129], [1.465, 4.294, 12.671], [6.279, 5.758, 19.371], [5.562, 8.158, 16.964], [2.335, 9.014, 16.904], [6.317, 6.7, 16.459], [1.349, 7.501, 16.823], [9.565, 0.186, 16.817], [1.271, 4.13, 14.38], [1.945, 2.62, 14.905], [4.24, 4.831, 17.241], [9.374, 5.902, 19.475], [2.378, 8.795, 19.118], [4.738, 6.477, 13.929], [5.365, 3.421, 17.439], [6.145, 8.502, 18.73], [8.039, 9.989, 17.416], [9.52, 3.452, 19.087], [7.804, 4.786, 19.578], [4.471, 1.007, 14.951], [4.343, 2.046, 17.552], [2.313, 5.425, 15.143], [4.002, 9.803, 17.452], [9.346, 1.956, 16.583], [7.758, 5.968, 21.278], [2.202, 6.174, 19.168], [7.784, 3.422, 20.926], [7.934, 4.852, 17.656]]}, "structure_after_r2SCAN": {"cell_angstrom": [10.5, 10.5, 30.0], "elements": "Si O Si O O O O O O Si O O O O Si Si O Si O Si O O O O Si O Si Si O O Si O O Si Si Si O O O Si O Si O O O Si Si Si Si O O O O O O O O O O O Si Si O O Si O O Si O O O O Hf O O O O O O O O O O O Hf Hf Hf O Hf O O O O O Hf Hf O O Hf O Hf O O O Hf O O O O Hf Hf O O Hf O O O O Hf Hf O O Hf Hf O O Hf O O Hf O O O Hf Hf O O O Hf O Hf O Hf O O O W W O O W W O O O O Rb W O O O W Rb O O O O O O O O", "tags": "111010101100101011100001100001100000100110101101111001101110001000011100111121222112111212221112212122221211222122212111211211122111122112212222111111111111111111111111111", "positions_angstrom": [[5.229, 9.527, 11.223], [10.174, 1.112, 10.048], [2.519, 8.902, 11.26], [9.895, 1.526, 5.982], [6.045, 2.785, 12.096], [2.95, 8.216, 5.26], [3.975, 8.846, 12.023], [3.954, 6.67, 8.684], [8.612, 2.302, 11.96], [9.754, 1.196, 11.643], [7.539, 0.433, 5.213], [5.524, 9.154, 5.185], [1.515, 7.65, 11.526], [8.316, 4.594, 7.625], [8.006, 9.307, 11.307], [4.426, 3.384, 8.508], [3.451, 2.0, 12.333], [7.228, 4.53, 8.795], [1.945, 2.187, 10.298], [0.412, 2.685, 6.525], [1.203, 8.597, 7.171], [1.874, 0.763, 8.149], [1.94, 2.366, 6.108], [7.462, 5.925, 9.621], [8.338, 6.134, 10.983], [10.326, 4.081, 5.96], [7.068, 9.426, 5.655], [8.041, 10.284, 8.254], [0.317, 2.795, 8.154], [5.39, 8.627, 9.869], [2.005, 1.473, 11.765], [9.375, 7.399, 7.205], [2.1, 6.208, 6.754], [9.219, 7.242, 5.588], [4.06, 9.236, 5.914], [2.875, 1.327, 6.959], [0.563, 1.707, 12.478], [3.12, 4.274, 8.179], [8.546, 5.795, 5.263], [7.484, 3.351, 11.512], [6.584, 9.495, 12.088], [1.636, 7.568, 5.981], [8.184, 7.689, 11.426], [5.764, 4.244, 8.154], [7.483, 3.354, 9.891], [4.753, 2.109, 11.337], [8.265, 1.59, 6.09], [4.144, 8.255, 8.903], [0.645, 6.871, 10.37], [4.515, 3.051, 10.071], [7.775, 9.934, 9.806], [0.289, 7.352, 5.055], [3.415, 0.221, 5.915], [9.942, 5.921, 10.898], [2.839, 8.848, 9.662], [9.588, 9.929, 7.919], [7.752, 4.924, 11.974], [4.993, 0.586, 10.835], [9.17, 10.204, 11.987], [7.849, 1.303, 7.669], [10.303, 8.498, 7.968], [2.657, 5.803, 8.229], [1.526, 5.986, 9.36], [7.112, 9.356, 7.287], [8.732, 4.411, 6.081], [4.313, 8.902, 7.465], [8.168, 8.371, 5.053], [0.924, 1.677, 9.151], [1.949, 10.354, 11.603], [10.45, 8.076, 9.513], [4.19, 2.051, 7.605], [7.878, 3.098, 5.589], [3.089, 8.057, 20.685], [3.001, 1.485, 19.416], [6.771, 3.922, 15.822], [10.095, 9.488, 19.285], [1.295, 5.076, 24.861], [1.227, 5.495, 17.383], [4.797, 5.077, 24.861], [1.296, 10.326, 24.862], [10.048, 2.667, 22.852], [4.834, 1.51, 21.195], [10.505, 4.999, 14.942], [8.296, 10.324, 24.861], [4.693, 10.868, 19.414], [3.036, 6.43, 17.118], [6.447, 7.942, 20.721], [4.798, 10.325, 24.861], [1.325, 5.388, 19.575], [6.547, 10.642, 23.042], [6.545, 2.669, 22.852], [10.048, 10.642, 23.041], [6.545, 1.274, 19.326], [8.142, 9.22, 20.858], [10.094, 2.829, 20.714], [3.046, 9.175, 24.432], [4.793, 7.885, 24.799], [4.862, 9.284, 20.624], [10.048, 3.925, 24.434], [6.496, 10.009, 15.593], [4.797, 6.51, 23.331], [8.299, 5.076, 24.862], [8.299, 7.883, 24.802], [4.798, 2.635, 24.808], [8.327, 10.683, 19.484], [3.046, 5.394, 23.043], [4.767, 6.878, 21.232], [2.836, 4.246, 19.106], [10.048, 5.389, 23.039], [6.547, 3.925, 24.435], [10.048, 9.174, 24.433], [8.393, 1.53, 21.13], [1.297, 7.883, 24.806], [4.798, 1.263, 23.336], [3.041, 7.921, 22.848], [1.308, 10.793, 17.392], [1.298, 2.634, 24.807], [10.162, 10.822, 15.137], [10.057, 8.148, 20.776], [10.014, 4.641, 16.899], [3.049, 2.672, 22.853], [4.963, 3.984, 20.728], [1.284, 10.704, 19.65], [3.047, 3.927, 24.436], [1.376, 9.244, 21.047], [4.345, 8.167, 16.674], [3.178, 3.077, 20.682], [6.548, 5.392, 23.043], [6.548, 7.918, 22.85], [6.503, 2.827, 20.736], [10.086, 1.479, 19.121], [1.134, 1.47, 21.217], [1.246, 4.008, 21.061], [8.298, 1.26, 23.334], [1.296, 6.512, 23.332], [2.867, 10.275, 15.235], [7.122, 3.891, 18.887], [8.297, 2.633, 24.804], [1.298, 1.262, 23.335], [1.311, 6.751, 21.172], [8.299, 6.509, 23.332], [10.05, 7.918, 22.85], [6.547, 9.175, 24.432], [3.048, 10.646, 23.044], [1.842, 4.742, 12.61], [6.802, 6.451, 19.316], [6.122, 8.9, 16.858], [2.877, 9.661, 16.838], [6.956, 7.487, 16.339], [1.939, 8.122, 16.67], [10.114, 0.9, 16.73], [1.724, 4.675, 14.337], [2.204, 3.087, 14.847], [4.898, 5.566, 17.177], [9.903, 6.631, 19.38], [2.902, 9.498, 18.99], [5.824, 6.156, 14.219], [6.013, 4.155, 17.38], [6.672, 9.226, 18.64], [8.593, 10.713, 17.352], [10.06, 4.188, 19.032], [8.35, 5.519, 19.535], [4.901, 1.706, 14.962], [4.97, 2.801, 17.519], [2.939, 5.828, 15.096], [4.538, 10.496, 17.346], [9.918, 2.68, 16.535], [8.313, 6.724, 21.191], [2.79, 6.877, 19.066], [8.343, 4.194, 20.899], [8.422, 5.538, 17.57]]}, "run_times": ["melt and quench of 2 cells with the learned potential PET-MAD, 64 runs (171 atoms): 2,789 to 5,677 s each on 4 vCPUs (AMD EPYC, Intel Xeon).", "r²SCAN relaxation, 128 runs (171 atoms): 146 to 1,477 s each on 16 vCPUs (AMD EPYC, Intel Xeon).", "HSE06 single point, 4 runs (171 atoms): 483 to 1,180 s each on 16 vCPUs (AMD EPYC, Intel Xeon)."]}